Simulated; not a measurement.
{"formula": "LaY15O24", "space_group": "C2", "property": "spin–orbit splittings at the band edges", "method": {"name": "r²SCAN with spin–orbit coupling", "program": "dft", "known_error": "In our tests on 11 semiconductors with no atom heavier than tellurium, r²SCAN's split-off energies were typically 5% under the measured ones (in Carrier and Wei, arXiv:cond-mat/0403409), while its gaps are usually too narrow, and its spin splittings have had only one test against measurement (Sakano et al., arXiv:1205.3005)."}, "notes": ["The bands, and so the gap, were made self-consistent with spin–orbit coupling, with no atom moved.", "Coordinates of k are in the reciprocal axes of the conventional cell.", "The remaining notes are on the crystal's structure and ground state.", "The gap in r²SCAN is typically 20 to 30% too narrow, by our tests."], "values": {"r²SCAN_gap_without_the_coupling_eV": 4.52, "r²SCAN_gap_with_the_coupling_eV": 4.51, "valence_top_at": "near k = (0, 0.58, 0)", "conduction_bottom_at": "Γ", "valence_spin_splitting_meV": 10, "conduction_spin_splitting_meV": 0, "conduction_spin_splitting_coefficient_α_eV_Å": "under 0.05"}, "structure": {"cell": {"a": 15.03, "b": 10.663, "c": 10.654, "beta": 134.82}, "sites": [["La", "2a", 0, 0.0006, 0], ["Y", "2a", 0, 0.5058, 0], ["Y", "2b", 0, 0.4396, 0.5], ["Y", "2b", 0, 0.9404, 0.5], ["Y", "4c", 0.0324, 0.7202, 0.2847], ["Y", "4c", 0.0342, 0.2244, 0.7833], ["Y", "4c", 0.2473, 0.2197, 0.745], ["Y", "4c", 0.2476, 0.4712, 0.5282], ["Y", "4c", 0.2491, 0.4733, 0.033], ["Y", "4c", 0.2486, 0.7244, 0.7482], ["O", "4c", 0.1087, 0.0923, 0.7068], ["O", "4c", 0.1094, 0.3534, 0.0115], ["O", "4c", 0.1092, 0.5925, 0.5117], ["O", "4c", 0.1159, 0.8459, 0.2209], ["O", "4c", 0.117, 0.3217, 0.4773], ["O", "4c", 0.1201, 0.6255, 0.981], ["O", "4c", 0.1195, 0.8224, 0.7605], ["O", "4c", 0.1243, 0.1264, 0.2712], ["O", "4c", 0.1506, 0.5792, 0.2806], ["O", "4c", 0.151, 0.8633, 0.5222], ["O", "4c", 0.1537, 0.3634, 0.7831], ["O", "4c", 0.158, 0.0887, 0.0239]], "relaxed_in": "r²SCAN", "starting_structure": "a guess, made by putting other elements into another crystal's structure, and relaxing or resizing it with learned potentials"}, "ground_state": {"method": "r²SCAN", "program": "dft", "energy_above_hull_meV_per_atom": 7, "magnetic_order": "none"}, "notes_on_the_results": {"notes": ["Without the coupling, neither edge is a threefold level that lies clear of the other bands, so no split-off energy is given.", "Spins at the valence edge: the band's two branches lie 10 meV apart, with their spins along [0 1 0]. The edge is a valley away from the k-points at which time reversal makes them meet, so it has no linear coefficient. Of such points the band comes nearest to the edge at the zone-boundary point k = (0, 1, 0), 31 meV lower, near which its branches part by 2αk, with α of 0.17 eV Å roughly along [1 0 1] and next to nothing across it.", "Spins at the conduction edge: the band's two branches lie within 1 meV of each other. Near Γ they have no splitting that is linear in k, or one with a coefficient under 0.05 eV Å. The fit gives about 0.005, which is too small to be resolved here."]}, "run_times": {"this_property": ["r²SCAN+SOC single point with band energies (40 atoms, 24 k-points, with a search for the band edges over many further k-points): 3.6 min on 16 vCPUs (AMD EPYC)."]}}